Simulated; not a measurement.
{"formula": "CsMnP", "space_group": "P4/nmm", "property": "electric field gradients and quadrupole couplings", "method": {"name": "r²SCAN+rVV10", "program": "dft", "known_error": "In our tests on 74 crystals, none a known magnet or with a U, 83 quadrupole couplings lay typically 10% from the measured ones, but small ones can be far off, and in four salts with nearly degenerate d orbitals Fe's Mössbauer splittings were mostly 1.6 to 3 times too large."}, "notes": ["The gradients are for atoms at rest. Vzz is the tensor's principal value of largest size. A coupling is the size of eQVzz/h, for the isotope's tabulated quadrupole moment Q (Stone, IAEA, INDC(NDS)-0833, 2021).", "The remaining notes are on the crystal's structure and ground state.", "Without a U, the gap in r²SCAN+rVV10 of a compound with moments on an open d shell can be several times too narrow.", "r²SCAN+rVV10 can choose the wrong magnetic order, or give one to a crystal that really has none."], "caution": "The crystal's structure or ground state is in some doubt; see the notes after the results.", "values": {"sites": {"Cs": {"Vzz_1e21_V_per_m2": 0.83, "asymmetry": 0.0, "isotope": "133Cs", "quadrupole_coupling_size_MHz": 0.069, "highest_NQR_line_MHz": 0.015}, "Mn": {"Vzz_1e21_V_per_m2": 3.1, "asymmetry": 0.0, "Vzz_axis": "along c", "isotope": "55Mn", "quadrupole_coupling_size_MHz": 24.7, "highest_NQR_line_MHz": 7.42}, "P": {"Vzz_1e21_V_per_m2": -0.21, "asymmetry": 0.0}}}, "structure": {"origin_choice": 2, "cell": {"a": 4.223, "c": 8.854}, "sites": [["Cs", "2c", 0.25, 0.25, 0.3483], ["Mn", "2a", 0.75, 0.25, 0], ["P", "2c", 0.25, 0.25, 0.8519]], "relaxed_in": "r²SCAN+rVV10", "starting_structure": "a calculated one from the Materials Project"}, "ground_state": {"method": "r²SCAN+rVV10", "program": "dft", "energy_above_hull_meV_per_atom": 0, "magnetic_order": "antiferromagnetic"}, "notes_on_the_results": {"notes": ["By Löwdin's projections, Mn's d orbitals hold 5.49 electrons, and dxy + dx²−y² − (dxz + dyz)/2 − dz² is +0.07, with z along the axis of Vzz. These counts move charge from anions to cations, so they compare only between sites with like neighbours, and to about 0.03 electron. A positive imbalance makes Vzz more positive, but uneven p orbitals, which aren't counted, often outweigh it.", "The gradients are those of the magnetic state, whose order, uneven filling of the orbitals or slight distortion can give a site a gradient or an asymmetry that the structure's symmetry forbids. Where it makes a site's atoms differ, the largest is given. Vzz runs from +0.78 to +0.83 at Cs. An NQR line leaves out the hyperfine field of that order, which would split it.", "The remaining notes are on the crystal's structure and ground state.", "The crystal's relaxation moved far from the starting structure."]}, "run_times": {"this_property": ["r²SCAN+rVV10 single point with electric field gradients (24 atoms, 72 k-points, spin-polarised): 28 s on 16 vCPUs (AMD EPYC).", "r²SCAN+rVV10 single point (24 atoms, 72 k-points, spin-polarised): 29 s on 16 vCPUs (AMD EPYC).", "Together these used 15 vCPU-minutes."]}}